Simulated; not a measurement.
{"formula": "Mg2In2Ga15", "space_group": "R-3m", "property": "relaxed structure and formation energy", "method": {"name": "r²SCAN", "program": "dft", "known_error": "On alloys and other crystals with few anions or none in our tests, it missed measured formation enthalpies by 0.05 eV per atom and volumes by 1.5% on average. Its competing phases and elements may have used any of our builds. Put on one zero, their energies agreed within 0.13 meV per atom in nine of ten, but about one magnetic run in fifty ended in another state."}, "notes": ["The hull is built from a list of measured and predicted phases of these elements, in the same method. Most of those were relaxed by a learned potential and then loosely by DFT, which in a few left the potential's cell as it was.", "The states at the Fermi level are averaged over about 0.1 eV.", "A label such as Ga1 counts that element's sites, in the structure's order.", "The formation energy is relative to hcp Mg, tetragonal In and α-Ga.", "Our list of phases has no other structure of this formula, so none was compared."], "caution": "Some of these results are doubtful; see the notes after them.", "structure": {"cell": {"a": 9.28, "c": 15.177}, "sites": [["Mg", "6c", 0, 0, 0.1089], ["In", "6c", 0, 0, 0.391], ["Ga", "9d", 0.5, 0, 0.5], ["Ga", "18f", 0.2776, 0, 0], ["Ga", "18h", 0.1738, 0.8262, 0.4456]], "relaxed_in": "r²SCAN", "before_relaxation": {"source": "a calculated one from the Alexandria database", "space_group": "R-3m", "cell": {"a": 9.436, "c": 15.022}, "sites": [["Mg", "6c", 0, 0, 0.1085], ["In", "6c", 0, 0, 0.3452], ["Ga", "9d", 0.5, 0, 0.5], ["Ga", "18f", 0.2873, 0, 0], ["Ga", "18h", 0.161, 0.839, 0.4627]]}}, "values": {"formation_energy_eV_per_atom": 0.067, "energy_above_hull_meV_per_atom": 118, "cohesive_energy_eV_per_atom": 2.61, "band_gap_eV": 0.0, "states_at_fermi_level_per_eV_per_atom": 0.39, "unenhanced_sommerfeld_coefficient_mJ_per_K2_per_mol_of_atoms": 0.93, "density_g_per_cm3": 5.83, "volume_Å3_per_atom": 19.86, "magnetic_order": "none", "dimensions_of_bonding": 3, "is_polar": false, "nearest_neighbours_Å": {"Ga–Ga": 2.58, "Mg–Ga": 2.82, "In–Ga": 2.91}, "neighbours": {"Mg": "12 Ga (3 at 2.82, 6 at 3.06 and 3 at 3.08 Å) and 1 Mg at 3.30 Å", "In": "9 Ga (3 at 2.91 and 6 at 3.49 Å) and 1 In at 3.31 Å", "Ga1": "8 Ga (4 at 2.75 and 4 at 2.87 Å) and 2 Mg at 2.82 Å", "Ga2": "6 Ga (2 at 2.58, 2 at 2.68 and 2 at 2.87 Å), 2 Mg at 3.06 Å and 2 In at 3.49 Å", "Ga3": "6 Ga (2 at 2.68, 2 at 2.75 and 2 at 3.25 Å), 1 In at 2.91 Å and 1 Mg at 3.08 Å"}, "lowest_mixture_of_other_formulas": [{"formula": "Ga", "share_of_atoms": 0.526}, {"formula": "Mg2Ga5", "space_group": "I4/mmm", "share_of_atoms": 0.368, "formation_energy_eV_per_atom": -0.137, "structure_is_from": "the Materials Project"}, {"formula": "In", "share_of_atoms": 0.105}], "energy_above_that_mixture_meV_per_atom": 118}, "notes_on_the_results": {"notes": ["DFT reaches this structure both by itself and after a learned potential has taken the relaxation's first steps. No distortion of lower symmetry was looked for, except any that an order of spins or orbitals brings, so the crystal may be unstable against one.", "The crystal's relaxation moved far from the starting structure.", "No moments survive from a start with parallel spins."]}, "run_times": {"relaxation_and_ground_state": ["The learned potential PET-MAD, first guess at the structure, which DFT may not use (19 atoms): 16 s on 4 vCPUs (AMD EPYC).", "r²SCAN single point, 3 runs (19 atoms): from 15 s (32 k-points, spin-polarised) to 29 s (108 k-points, light settings) on 4 vCPUs, summing to 72 s.", "r²SCAN single point, 2 runs (19 atoms): 7 s (108 k-points, spin-polarised, light settings) and 16 s (7×7×7 k-mesh) on 16 vCPUs.", "r²SCAN relaxation, 4 runs (19 atoms): from 9 s (50 k-points, 9 steps) to 42 s (7×7×7 k-mesh, 7 steps) on 16 vCPUs, summing to 87 s.", "r²SCAN single point with band energies (19 atoms, 175 k-points, bands at 101 k-points): 38 s on 16 vCPUs (Intel Xeon).", "Together these used 45 vCPU-minutes."]}}